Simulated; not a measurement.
{"formula": "PdPt3Cu6", "space_group": "P2_1/m", "property": "Bader charges", "method": {"name": "r²SCAN, with Bader's analysis of the density", "program": "our DFT code", "known_error": "In our tests on over 100 crystals, our DFT code's and VASP's mean charges of an element differed by 0.01 e in the median, and by about 0.3 e at most, in perchlorates, where our DFT code's match a calculation with all the electrons."}, "notes": ["Sites are numbered by element in the order of the structure's list, and are given only where an element's atoms differ by 0.05 e or more.", "A Bader charge is not an oxidation state: in a salt it's usually smaller, and in an alloy it also counts how the atoms share the space.", "Our own script averages the atoms' charges, and gives any maximum of the density on a bond between two like atoms of a non-metal or metalloid to those atoms.", "Electrons between the atoms, as in an electride, count as an atom's unless the density has a maximum there.", "The values leave out spin–orbit coupling."], "structure": {"cell": {"a": 8.072, "b": 3.843, "c": 8.447, "beta": 93.58}, "sites": [["Pd", "2e", 0.053, 0.25, 0.3942], ["Pt", "2e", 0.2452, 0.25, 0.0079], ["Pt", "2e", 0.4471, 0.25, 0.5994], ["Pt", "2e", 0.6541, 0.25, 0.199], ["Cu", "2e", 0.1439, 0.25, 0.7026], ["Cu", "2e", 0.3488, 0.25, 0.2988], ["Cu", "2e", 0.5521, 0.25, 0.8983], ["Cu", "2e", 0.7525, 0.25, 0.5042], ["Cu", "2e", 0.8501, 0.25, 0.7999], ["Cu", "2e", 0.9517, 0.25, 0.0976]], "relaxed_in": "r²SCAN", "starting_structure": "a calculated one from the Alexandria database"}, "values": {"mean_charges_e": {"Pd": -0.32, "Pt": -0.47, "Cu": 0.29}, "charges_of_unlike_sites_e": {"Pt1": -0.56, "Pt2": -0.41, "Pt3": -0.42, "Cu1": 0.3, "Cu2": 0.3, "Cu3": 0.36, "Cu4": 0.3, "Cu5": 0.19, "Cu6": 0.27}, "mean_basin_volumes_Å3": {"Pd": 15.7, "Pt": 17.0, "Cu": 10.7}}, "ground_state": {"method": "r²SCAN", "program": "our DFT code", "energy_above_hull_meV_per_atom": 18, "magnetic_order": "none"}, "run_times": {"this_property": ["Our DFT code, r²SCAN single point with Bader charges (20 atoms, 324 k-points): 68 s on 16 vCPUs (Intel Xeon)."]}}